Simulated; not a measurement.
{"formula": "NiIr3", "space_group": "Pmmm", "property": "magnetocrystalline anisotropy and orbital moments", "method": {"name": "r²SCAN with spin–orbit coupling, in the projected form, by second variation, summed by tetrahedra", "program": "dft", "known_error": "On 20 ferromagnetic metals in our tests, given their measured structures and orders, it had the measured easy direction for 16 and the anisotropy constant within a factor of two for 10, but another order can reverse its sign. r²SCAN has no unique form for spins that can tilt. On 60 random magnets with small cells, in the DFT code but with smearing, older PAW data and coarser k-meshes, the spin–orbit part in its multicollinear form, which we trust less, differed from the projected form's by a median of 21%, and had the other sign for 6. In the projected form, second variation came within 10% of self-consistent runs for 56 of the 58 of those that had both."}, "notes": ["In the calculated order, spins are opposed in all of the Ni–Ni pairs at 2.70 Å and in none at 3.74 Å. The real crystal's pattern can be another.", "With so heavy an element, second variation can be a third off a self-consistent result.", "The anisotropy is for 0 K, and includes the dipolar energy. We haven't tested the orbital moments against measurements.", "An element's sites are numbered as they come in the structure."], "caution": "The crystal's structure or ground state is in some doubt; see the notes after the results.", "values": {"anisotropy_constant_MJ_per_m3": 1.74, "anisotropy_energy_meV_per_magnetic_atom": 0.58, "easy_axis": "c", "hard_axis": "b", "direction_is_clear_of_the_k_point_error": true, "orbital_moments_μB": {"spins along c": {"Ni": 0.013, "Ir1": 0.034}, "spins along a": {"Ni": -0.013, "Ir1": 0.031}}}, "structure": {"cell": {"a": 2.698, "b": 3.738, "c": 5.311}, "sites": [["Ni", "1a", 0, 0, 0], ["Ir", "1c", 0, 0, 0.5], ["Ir", "2t", 0.5, 0.5, 0.2435]], "relaxed_in": "r²SCAN", "starting_structure": "a calculated one from the Alexandria database"}, "ground_state": {"method": "r²SCAN", "program": "dft", "energy_above_hull_meV_per_atom": 25, "magnetic_order": "antiferromagnetic"}, "notes_on_the_results": {"notes": ["Spin–orbit coupling is added to the collinear state by second variation. In r²SCAN the spin moments within atomic spheres are Ni ±0.48, Ir1 ±0.21 μB.", "The easiest direction is c. Spins along a cost 0.58 meV per magnetic atom more, and along b, the hardest, 1.00. The barrier between the first two is K = 1.74 MJ/m³, to within about 0.10 from the k-points and how they are summed.", "In meV per magnetic atom, the energy along a less that along c is made of +0.60 from spin–orbit coupling in second variation with smearing, −0.02 from removing the smearing and +0.00 from the dipolar fields between the atoms (without a sample's shape). Half the change in each element's spin–orbit energy is Ni +0.07, Ir +0.35. That splits what two elements cause together equally between them, and would add up to the first part if second order were exact.", "Orbital moments are means over a site's atoms, projected on orthogonalised (Löwdin) atomic orbitals, in second variation, and positive where parallel to the atom's spin.", "The dipolar part is summed over the spin density of the run without spin–orbit coupling. It leaves out each atom's field on itself, taking an atom to be all the points that lie nearest to it.", "In its projected form, r²SCAN sees the spin density only along the direction that is being tested, so a tilt of the spins away from that direction has no exchange field.", "The finest k-mesh has 11,664 points. The directions' energies are summed on it by tetrahedra, which have no smearing but converge more slowly with the k-mesh. The density, the spin and orbital moments and the elements' shares have a Gaussian smearing of 0.1 eV. The PAW data and the cutoff, of 627 eV, are the defaults of the DFT code.", "The remaining notes are on the crystal's structure and ground state.", "Another structure of this formula, one from the Materials Project in space group I4/mmm, lies 6 meV per atom below the crystal.", "DFT often gives a metal weak moments that the real one lacks, so this one's may not be real."]}, "run_times": {"this_property": ["r²SCAN single point (8 atoms, 432 k-points, spin-polarised): 42 s on 4 vCPUs (Intel Xeon).", "NumPy and SciPy, dipolar sum over the spin density: 5 s on 4 vCPUs (Intel Xeon).", "r²SCAN single point with force-theorem magnetic anisotropy, continued from the converged state, 2 runs (8 atoms, 432 k-points, spin-polarised): 5.0 min (3,456-point k-mesh for the non-self-consistent bands) and 15 min (11,664-point k-mesh for the non-self-consistent bands) on 4 vCPUs (Intel Xeon).", "Together these used 83 vCPU-minutes."]}}